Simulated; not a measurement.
{"subject": "Diffusion of Zr along the Σ17 (410)[001] symmetric tilt boundary of Cu (fcc)", "series": ["Solutes and the host's own atoms diffusing along the Σ17 (410)[001] symmetric tilt boundary of Cu (fcc), in which the moving element changes", "Diffusion of Zr along grain boundaries of Cu (fcc), in which the boundary changes", "Diffusion of Zr along the Σ17 (410)[001] symmetric tilt boundary of metals, in which the host changes"], "method": "Plane-wave PAW r²SCAN, at a cutoff of 450 eV, with no spin–orbit coupling, zero-point energy, tunnelling or entropy. The periodic cell has 162 sites and one defect, 9.1 Å from its images. Its size is fixed, as are the atoms at its second boundary, 12.0 Å away. The perfect crystal's cell has 108 sites, and meshes that are about as dense. A learned potential proposed the defect's forms and the hops between them, some of several atoms at once, within about 4.5 Å of the boundary. An optimiser of ours then relaxed on r²SCAN's forces the forms that might be lowest, and the forms and saddles of the lowest routes, aiming at 0.03 eV/Å, on 4 k-points and with a Gaussian smearing of 0.25 eV. Those runs had no spin. It passed by those of the host's hops that the potential, corrected by the case's DFT results, put about 0.3 eV or more under their route's top. Hops in which atoms pass from site to site in a ring round the cell were left out. Each relaxed hop was traced from end to end, in steps that move no atom by more than about 1 Å, so a short one may have no points but its ends and its top. No frequencies were calculated. Each energy is a single point on 32 k-points, with a search for lower electronic states, extrapolated from a smearing of 0.15 eV. There the program solves a few k-points and interpolates to the rest, and the search's trials take a coarser mesh. The other methods are such single points on r²SCAN's deciding structures, on 32 k-points, scaled to their own volume of Cu: PBEsol (360 eV, lengths × 0.9964) and RPBE (360 eV, lengths × 1.0269). Lengths, charges and moments are r²SCAN's. A route is a chain of hops that carries Zr on without end, at least partly along the named direction, and its migration barrier is its highest point over that defect's lowest form. A guest and its vacancy or extra atom travel together, within about half the cell's width, so routes on which they part are left out. Each activation energy counts from the lowest state in its own cell, so where the boundary binds the mover it can have a higher one than the crystal and still carry more. An activation energy adds the cost of forming that defect from the lowest state of Zr in the same cell, with the host's atoms taken from or given to the perfect crystal.", "known_errors": "In random cases without a gap, a second search, twice as hard and on another potential, changed the easiest direction's value by 0.03 eV on average (2% of the mean value), and by over 0.1 eV in 4 of 32, and the other direction's by 0.02 eV on average (1% of the mean value), and by over 0.1 eV in 3 of 32. In tests, mostly of metals' grain boundaries, a new search in a cell of about twice the area changed the easiest direction's value by 0.15 eV on average (8% of the mean value), and by over 0.1 eV in 7 of 12, and the other direction's by 0.13 eV on average (6% of the mean value), and by over 0.1 eV in 3 of 11. One ordered boundary or interface at 0 K isn't a real one, which is more disordered and has many routes.", "lab_check": "This sort missed its lab check, of activation energies in metals. Differences between guests in one metal were off by 0.41 eV, or 148% of their measured size. Differences between metals' self-diffusion were off by 0.50 eV, or 54% of their measured size. Most guests' measurements are of the triple product, which includes segregation, and were compared with the route's top over the guest in the perfect crystal. The median of three of our higher-energy boundaries stood for a polycrystal. Each was taken in its easiest direction, though a real polycrystal needs the harder ones too.", "clean_boundary": {"method": "r²SCAN", "crystal": "fcc", "sigma": 17, "disorientation_deg": 28.07, "energy_J_m2": 0.984, "excess_volume_A": 0.25, "work_of_separation_J_m2": 2.79, "roomiest_hole_radius_A": 2.03, "roomiest_hole_radius_in_the_bulk_A": 1.79, "repeat_in_coincidence_cells": 1, "found_by": "A search of 1,750 trials on interatomic potentials, ranked by the learned PET-MAD, varied the grains' slide, the boundary's number of atoms and its repeat, at the crystal's composition. r²SCAN relaxed the lowest candidates, and this is the lowest of those that ended soundly, or the simplest that ties with it."}, "doubts": ["Some of these results are doubtful; see the notes after them."], "in_the_perfect_crystal": [{"defect": "Zr on a site", "searched": {"PET-MAD": {"starts": 5, "forms": 1}, "r²SCAN": {"forms": 1}}, "forms": [{"form": "A", "Zr": {"neighbours_A": {"Cu": [2.63, 2.63, 2.63, 2.63, 2.63, 2.63, 2.63, 2.63, 2.63, 2.63, 2.64, 2.64]}, "next_atom_beyond_those_A": 3.56, "Voronoi_volume_A3": 12.9, "from_the_nearest_Cu_site_A": 0.0, "Bader_charge_e": 1.51}, "over_the_lowest_form_eV": {"r²SCAN": 0.0}}], "lowest_form_over_the_lowest_state_of_Zr_here_eV": {"r²SCAN": 0.0, "PBEsol": 0.0, "RPBE": 0.0}}, {"defect": "Zr in place of Cu, with one Cu vacancy", "searched": {"PET-MAD": {"starts": 20, "forms": 6, "paths": 9}, "r²SCAN": {"forms": 2, "paths": 2}}, "forms": [{"form": "A", "Zr": {"neighbours_A": {"Cu": [2.57, 2.57, 2.57, 2.57, 2.64, 2.64, 2.74, 2.74, 2.74, 2.74, 2.83]}, "next_atom_beyond_those_A": 3.25, "Voronoi_volume_A3": 14.6, "from_the_nearest_Cu_site_A": 0.35, "Bader_charge_e": 1.55}, "emptiest_Cu_site_before_it_was_emptied": {"neighbours_A": {"Cu": [2.53, 2.53, 2.53, 2.53, 2.53, 2.53, 2.53, 2.53, 2.53, 2.53, 2.53, 2.53]}, "next_atom_beyond_those_A": 3.58, "Voronoi_volume_A3": 11.4}, "nearest_atom_to_that_site_now_A": 2.18, "Zr_to_that_A": 2.18, "over_the_lowest_form_eV": {"r²SCAN": 0.0}}, {"form": "B", "Zr": {"neighbours_A": {"Cu": [2.62, 2.63, 2.63, 2.63, 2.63, 2.63, 2.63, 2.64, 2.64, 2.64, 2.65, 2.65]}, "next_atom_beyond_those_A": 3.54, "Voronoi_volume_A3": 12.9, "from_the_nearest_Cu_site_A": 0.03, "Bader_charge_e": 1.51}, "emptiest_Cu_site_before_it_was_emptied": {"neighbours_A": {"Cu": [2.53, 2.53, 2.53, 2.53, 2.53, 2.53, 2.53, 2.53, 2.53, 2.53, 2.53, 2.53]}, "next_atom_beyond_those_A": 3.58, "Voronoi_volume_A3": 11.4}, "nearest_atom_to_that_site_now_A": 2.42, "Zr_to_that_A": 4.36, "over_the_lowest_form_eV": {"r²SCAN": 0.24}}], "lowest_form_over_the_lowest_state_of_Zr_here_eV": {"r²SCAN": 0.86, "PBEsol": 0.96, "RPBE": 0.81}, "main_hops": [{"hop": 1, "between_forms": ["A", "A"], "atoms_that_move_A": [["Zr", 1.84]], "Zr_at_the_top": {"neighbours_A": {"Cu": [2.49, 2.49, 2.5, 2.5, 2.8, 2.81, 2.81, 2.81]}, "next_atom_beyond_those_A": 3.27, "Voronoi_volume_A3": 15.7, "Bader_charge_e": 1.59}, "top_over_its_two_ends_eV": {"r²SCAN": [0.28, 0.28]}, "top_over_the_lowest_form_eV": {"r²SCAN": 0.28}}, {"hop": 2, "between_forms": ["A", "B"], "atoms_that_move_A": [["Cu", 2.4]], "Cu_at_the_top": {"neighbours_A": {"Cu": [2.33, 2.34, 2.35, 2.35]}, "next_atom_beyond_those_A": 2.7, "Voronoi_volume_A3": 14.4, "Bader_charge_e": -0.0}, "top_over_its_two_ends_eV": {"r²SCAN": [0.7, 0.45]}, "top_over_the_lowest_form_eV": {"r²SCAN": 0.7}}], "lowest_route_in_any_direction": {"hops_in_a_repeat": 7, "repeat_A": 2.53, "highest_hop": 2, "migration_barrier_eV": {"r²SCAN": 0.7, "PBEsol": 0.71, "RPBE": 0.58}}}, {"defect": "Zr as an interstitial, or on a site beside an interstitial Cu atom", "not_calculated": "The learned potential put this defect's forms, and any routes that it found, over 1 eV above another's."}], "at_the_boundary": [{"defect": "Zr on a site", "searched": {"PET-MAD": {"starts": 28, "forms": 12}, "r²SCAN": {"forms": 1}}, "forms": [{"form": "A", "Zr": {"height_A": 0.01, "neighbours_A": {"Cu": [2.72, 2.72, 2.73, 2.73, 2.74, 2.74, 2.89, 2.9, 2.93, 2.93, 2.94, 2.94, 2.94, 2.94]}, "next_atom_beyond_those_A": 3.58, "Voronoi_volume_A3": 15.7, "from_the_nearest_Cu_site_A": 0.05, "Bader_charge_e": 1.65}, "over_the_lowest_form_eV": {"r²SCAN": 0.0}}], "lowest_form_over_the_lowest_state_of_Zr_here_eV": {"r²SCAN": 0.0, "PBEsol": 0.0, "RPBE": 0.0}}, {"defect": "Zr in place of Cu, with one Cu vacancy", "searched": {"PET-MAD": {"starts": 256, "forms": 190, "paths": 221}, "r²SCAN": {"forms": 15, "paths": 9, "further_tops_looked_at": 6}}, "forms": [{"form": "A", "Zr": {"height_A": 0.01, "neighbours_A": {"Cu": [2.73, 2.73, 2.73, 2.73, 2.74, 2.74, 2.85, 2.86, 2.9, 2.91, 2.91, 2.91, 2.92, 2.93]}, "next_atom_beyond_those_A": 3.55, "Voronoi_volume_A3": 15.5, "from_the_nearest_Cu_site_A": 0.11, "Bader_charge_e": 1.66}, "emptiest_Cu_site_before_it_was_emptied": {"height_A": 0.0, "neighbours_A": {"Cu": [2.37, 2.37, 2.38, 2.38, 2.38, 2.38, 2.43, 2.43, 2.54, 2.54]}, "next_atom_beyond_those_A": 3.29, "Voronoi_volume_A3": 10.8}, "nearest_atom_to_that_site_now_A": 2.16, "Zr_to_that_A": 3.76, "over_the_lowest_form_eV": {"r²SCAN": 0.0}}, {"form": "B", "Zr": {"height_A": 0.0, "neighbours_A": {"Cu": [2.72, 2.72, 2.73, 2.73, 2.75, 2.75, 2.88, 2.88, 2.92, 2.92, 2.92, 2.92, 2.93, 2.93]}, "next_atom_beyond_those_A": 3.54, "Voronoi_volume_A3": 15.6, "from_the_nearest_Cu_site_A": 0.05, "Bader_charge_e": 1.66}, "emptiest_Cu_site_before_it_was_emptied": {"height_A": 0.0, "neighbours_A": {"Cu": [2.37, 2.37, 2.38, 2.38, 2.38, 2.38, 2.43, 2.43, 2.54, 2.54]}, "next_atom_beyond_those_A": 3.29, "Voronoi_volume_A3": 10.8}, "nearest_atom_to_that_site_now_A": 2.2, "Zr_to_that_A": 4.09, "over_the_lowest_form_eV": {"r²SCAN": 0.04}}, {"form": "C", "Zr": {"height_A": 0.98, "neighbours_A": {"Cu": [2.6, 2.62, 2.65, 2.66, 2.68, 2.71, 2.74, 2.78, 2.82, 2.95, 3.03, 3.03, 3.06, 3.19]}, "next_atom_beyond_those_A": 3.39, "Voronoi_volume_A3": 15.1, "from_the_nearest_Cu_site_A": 0.71, "Bader_charge_e": 1.62}, "emptiest_Cu_site_before_it_was_emptied": {"height_A": 0.0, "neighbours_A": {"Cu": [2.37, 2.37, 2.38, 2.38, 2.38, 2.38, 2.43, 2.43, 2.54, 2.54]}, "next_atom_beyond_those_A": 3.29, "Voronoi_volume_A3": 10.8}, "nearest_atom_to_that_site_now_A": 1.78, "Zr_to_that_A": 1.78, "over_the_lowest_form_eV": {"r²SCAN": 0.72}}, {"form": "D", "Zr": {"height_A": 1.35, "neighbours_A": {"Cu": [2.61, 2.62, 2.63, 2.63, 2.71, 2.71, 2.77, 2.88, 2.88, 2.89, 2.92, 3.01, 3.21]}, "next_atom_beyond_those_A": 3.44, "Voronoi_volume_A3": 15.1, "from_the_nearest_Cu_site_A": 0.53, "Bader_charge_e": 1.59}, "emptiest_Cu_site_before_it_was_emptied": {"height_A": 0.0, "neighbours_A": {"Cu": [2.37, 2.37, 2.38, 2.38, 2.38, 2.38, 2.43, 2.43, 2.54, 2.54]}, "next_atom_beyond_those_A": 3.29, "Voronoi_volume_A3": 10.8}, "nearest_atom_to_that_site_now_A": 1.87, "Zr_to_that_A": 1.87, "over_the_lowest_form_eV": {"r²SCAN": 0.89}}, {"form": "E", "Zr": {"height_A": 1.78, "neighbours_A": {"Cu": [2.69, 2.78, 2.8, 2.83, 2.85, 2.86, 2.9, 2.9, 2.91, 2.95, 3.06, 3.23, 3.3]}, "next_atom_beyond_those_A": 3.5, "Voronoi_volume_A3": 17.8, "from_the_nearest_Cu_site_A": 1.29, "Bader_charge_e": 1.65}, "emptiest_Cu_site_before_it_was_emptied": {"height_A": 2.74, "neighbours_A": {"Cu": [2.43, 2.43, 2.48, 2.5, 2.5, 2.52, 2.53, 2.53, 2.55, 2.59, 2.59, 2.97]}, "next_atom_beyond_those_A": 3.44, "Voronoi_volume_A3": 11.6}, "nearest_atom_to_that_site_now_A": 1.51, "Zr_to_that_A": 1.51, "host_atoms_well_off_their_sites": 1, "over_the_lowest_form_eV": {"r²SCAN": 0.91}}, {"form": "F", "Zr": {"height_A": 2.28, "neighbours_A": {"Cu": [2.54, 2.57, 2.61, 2.69, 2.7, 2.7, 2.71, 2.87, 2.93, 2.94, 2.94, 3.07]}, "next_atom_beyond_those_A": 3.24, "Voronoi_volume_A3": 15.1, "from_the_nearest_Cu_site_A": 0.53, "Bader_charge_e": 1.57}, "emptiest_Cu_site_before_it_was_emptied": {"height_A": 1.15, "neighbours_A": {"Cu": [2.31, 2.37, 2.43, 2.43, 2.43, 2.48, 2.55, 2.55, 2.65, 2.65]}, "next_atom_beyond_those_A": 3.39, "Voronoi_volume_A3": 11.9}, "nearest_atom_to_that_site_now_A": 1.9, "Zr_to_that_A": 1.95, "host_atoms_well_off_their_sites": 1, "over_the_lowest_form_eV": {"r²SCAN": 1.33}}], "main_hops": [{"hop": 1, "between_forms": ["one that isn't listed", "one that isn't listed"], "atoms_that_move_A": [["Cu", 2.35], ["Cu", 1.85]], "Cu_at_the_top": {"height_A": 0.67, "neighbours_A": {"Cu": [2.26, 2.28, 2.32, 2.51, 2.53, 2.61, 2.62, 2.87], "Zr": [2.85]}, "next_atom_beyond_those_A": 3.16, "Voronoi_volume_A3": 13.3, "Bader_charge_e": -0.12}, "top_over_the_lowest_form_eV": {"r²SCAN": 1.53}}, {"hop": 2, "between_forms": ["one that isn't listed", "one that isn't listed"], "atoms_that_move_A": [["Cu", 2.22]], "Cu_at_the_top": {"height_A": 1.98, "neighbours_A": {"Cu": [2.26, 2.29, 2.33, 2.37, 2.48, 2.54]}, "next_atom_beyond_those_A": 2.9, "Voronoi_volume_A3": 13.4, "Bader_charge_e": -0.08}, "top_over_the_lowest_form_eV": {"r²SCAN": 1.57}}, {"hop": 3, "between_forms": ["E", "F"], "atoms_that_move_A": [["Cu", 2.54], ["Zr", 1.03]], "Zr_at_the_top": {"height_A": 1.99, "neighbours_A": {"Cu": [2.63, 2.73, 2.73, 2.74, 2.75, 2.76, 2.82, 2.88, 2.95, 3.06, 3.1, 3.28, 3.34]}, "next_atom_beyond_those_A": 3.4, "Voronoi_volume_A3": 16.9, "Bader_charge_e": 1.64}, "top_over_its_two_ends_eV": {"r²SCAN": [0.67, 0.25]}, "top_over_the_lowest_form_eV": {"r²SCAN": 1.58}}, {"hop": 4, "between_forms": ["C", "D"], "atoms_that_move_A": [["Cu", 2.53], ["Cu", 2.47], ["Cu", 2.44], ["Zr", 2.34]], "Zr_at_the_top": {"height_A": 1.02, "neighbours_A": {"Cu": [2.59, 2.65, 2.72, 2.73, 2.77, 2.78, 2.86, 3.01, 3.08, 3.09, 3.12, 3.14, 3.2, 3.2, 3.25]}, "next_atom_beyond_those_A": 3.56, "Voronoi_volume_A3": 16.6, "Bader_charge_e": 1.63}, "top_over_its_two_ends_eV": {"r²SCAN": [1.63, 1.47]}, "top_over_the_lowest_form_eV": {"r²SCAN": 2.36}}], "lowest_route_along_[001]": {"hops_in_a_repeat": 12, "repeat_A": {"[001]": 3.58, "[1-40]": 0.0}, "highest_hop": 3, "migration_barrier_eV": {"r²SCAN": 1.58, "PBEsol": 1.66, "RPBE": 1.46}}, "lowest_route_along_[1-40]": {"hops_in_a_repeat": 11, "repeat_A": {"[001]": 1.79, "[1-40]": 7.37}, "highest_hop": 4, "migration_barrier_eV": {"r²SCAN": 2.36, "PBEsol": 2.47, "RPBE": 2.12}}}, {"defect": "Zr as an interstitial, or on a site beside an interstitial Cu atom", "searched": {"PET-MAD": {"starts": 161, "forms": 101, "paths": 898}, "r²SCAN": {"forms": 24, "paths": 18, "further_tops_looked_at": 28}}, "forms": [{"form": "A", "Zr": {"height_A": 0.01, "neighbours_A": {"Cu": [2.69, 2.7, 2.7, 2.73, 2.73, 2.75, 2.89, 2.9, 2.91, 2.92, 2.96, 2.96, 2.97, 3.0]}, "next_atom_beyond_those_A": 3.39, "Voronoi_volume_A3": 15.7, "from_the_nearest_Cu_site_A": 0.1, "Bader_charge_e": 1.65}, "Cu_atom_farthest_off_a_site": {"height_A": 0.07, "neighbours_A": {"Cu": [2.3, 2.33, 2.33, 2.34, 2.34, 2.35, 2.37, 2.47, 2.59, 2.68, 2.85]}, "next_atom_beyond_those_A": 3.53, "Voronoi_volume_A3": 10.4, "from_the_nearest_Cu_site_A": 1.84}, "Zr_to_that_A": 4.2, "host_atoms_well_off_their_sites": 1, "over_the_lowest_form_eV": {"r²SCAN": 0.0}}, {"form": "B", "Zr": {"height_A": 0.01, "neighbours_A": {"Cu": [2.41, 2.57, 2.57, 2.75, 2.75, 2.89, 2.89, 2.9, 2.9, 2.97, 2.98, 2.98, 2.98, 3.04, 3.05]}, "next_atom_beyond_those_A": 3.29, "Voronoi_volume_A3": 14.8, "from_the_nearest_Cu_site_A": 0.34, "Bader_charge_e": 1.61}, "Cu_atom_farthest_off_a_site": {"height_A": 0.0, "neighbours_A": {"Cu": [2.27, 2.27, 2.36, 2.36, 2.38, 2.38, 2.38, 2.39, 2.81, 2.81], "Zr": [2.41]}, "next_atom_beyond_those_A": 3.4, "Voronoi_volume_A3": 10.2, "from_the_nearest_Cu_site_A": 2.0}, "Zr_to_that_A": 2.41, "host_atoms_well_off_their_sites": 1, "over_the_lowest_form_eV": {"r²SCAN": 0.55}}, {"form": "C", "Zr": {"height_A": 0.0, "neighbours_A": {"Cu": [2.67, 2.67, 2.73, 2.74, 2.76, 2.77, 2.77, 2.78, 2.78, 2.83, 2.87, 2.87, 3.06, 3.07]}, "next_atom_beyond_those_A": 3.65, "Voronoi_volume_A3": 14.9, "from_the_nearest_Cu_site_A": 0.36, "Bader_charge_e": 1.59}, "Cu_atom_farthest_off_a_site": {"height_A": 0.01, "neighbours_A": {"Cu": [2.25, 2.36, 2.36, 2.37, 2.38, 2.39, 2.4, 2.41, 2.66, 2.71, 2.72]}, "next_atom_beyond_those_A": 3.65, "Voronoi_volume_A3": 10.6, "from_the_nearest_Cu_site_A": 1.76}, "Zr_to_that_A": 3.69, "host_atoms_well_off_their_sites": 2, "over_the_lowest_form_eV": {"r²SCAN": 0.89}}, {"form": "D", "Zr": {"height_A": 0.3, "neighbours_A": {"Cu": [2.55, 2.56, 2.58, 2.59, 2.59, 2.61, 2.66, 2.67, 2.7, 2.73, 2.73, 2.89]}, "next_atom_beyond_those_A": 3.38, "Voronoi_volume_A3": 13.3, "from_the_nearest_Cu_site_A": 0.42, "Bader_charge_e": 1.54}, "Cu_atom_farthest_off_a_site": {"height_A": 0.4, "neighbours_A": {"Cu": [2.32, 2.35, 2.37, 2.4, 2.48, 2.49, 2.54, 2.56, 2.63], "Zr": [2.58]}, "next_atom_beyond_those_A": 3.22, "Voronoi_volume_A3": 11.6, "from_the_nearest_Cu_site_A": 1.7}, "Zr_to_that_A": 2.58, "host_atoms_well_off_their_sites": 3, "over_the_lowest_form_eV": {"r²SCAN": 1.78}}, {"form": "E", "Zr": {"height_A": 0.82, "neighbours_A": {"Cu": [2.45, 2.62, 2.64, 2.68, 2.75, 2.77, 2.77, 2.78, 2.93, 3.02, 3.06, 3.1]}, "next_atom_beyond_those_A": 3.22, "Voronoi_volume_A3": 15.7, "from_the_nearest_Cu_site_A": 0.37, "Bader_charge_e": 1.59}, "Cu_atom_farthest_off_a_site": {"height_A": 0.23, "neighbours_A": {"Cu": [2.31, 2.32, 2.34, 2.35, 2.42, 2.42, 2.43, 2.47, 2.53, 2.6]}, "next_atom_beyond_those_A": 3.07, "Voronoi_volume_A3": 10.8, "from_the_nearest_Cu_site_A": 1.83}, "Zr_to_that_A": 5.31, "host_atoms_well_off_their_sites": 3, "over_the_lowest_form_eV": {"r²SCAN": 2.15}}, {"form": "F", "Zr": {"height_A": 0.09, "neighbours_A": {"Cu": [2.52, 2.55, 2.57, 2.58, 2.58, 2.61, 2.61, 2.64, 2.64, 2.66, 2.71]}, "next_atom_beyond_those_A": 3.14, "Voronoi_volume_A3": 13.0, "from_the_nearest_Cu_site_A": 0.16, "Bader_charge_e": 1.48}, "Cu_atom_farthest_off_a_site": {"height_A": 0.31, "neighbours_A": {"Cu": [2.29, 2.36, 2.38, 2.44, 2.44, 2.45, 2.48, 2.52, 2.63], "Zr": [2.64]}, "next_atom_beyond_those_A": 3.19, "Voronoi_volume_A3": 11.4, "from_the_nearest_Cu_site_A": 1.77}, "Zr_to_that_A": 2.64, "host_atoms_well_off_their_sites": 1, "over_the_lowest_form_eV": {"r²SCAN": 2.22}}, {"form": "G", "Zr": {"height_A": 0.67, "neighbours_A": {"Cu": [2.55, 2.56, 2.58, 2.67, 2.71, 2.8, 2.82, 2.85, 2.87, 2.9, 2.92, 3.07]}, "next_atom_beyond_those_A": 3.45, "Voronoi_volume_A3": 15.4, "from_the_nearest_Cu_site_A": 0.81, "Bader_charge_e": 1.6}, "Cu_atom_farthest_off_a_site": {"height_A": 0.23, "neighbours_A": {"Cu": [2.3, 2.33, 2.34, 2.34, 2.36, 2.39, 2.46, 2.5, 2.57]}, "next_atom_beyond_those_A": 3.07, "Voronoi_volume_A3": 11.3, "from_the_nearest_Cu_site_A": 1.77}, "Zr_to_that_A": 3.07, "host_atoms_well_off_their_sites": 4, "over_the_lowest_form_eV": {"r²SCAN": 2.3}}], "main_hops": [{"hop": 1, "between_forms": ["B", "C"], "atoms_that_move_A": [["Cu", 2.83], ["Zr", 2.12], ["Cu", 2.04], ["Cu", 1.83]], "Zr_at_the_top": {"height_A": 0.0, "neighbours_A": {"Cu": [2.62, 2.63, 2.64, 2.65, 2.67, 2.73, 2.78, 2.9, 2.9, 2.91]}, "next_atom_beyond_those_A": 3.2, "Voronoi_volume_A3": 16.0, "Bader_charge_e": 1.6}, "top_over_its_two_ends_eV": {"r²SCAN": [0.78, 0.44]}, "top_over_the_lowest_form_eV": {"r²SCAN": 1.33}}, {"hop": 2, "between_forms": ["G", "F"], "atoms_that_move_A": [["Cu", 1.49], ["Cu", 1.21], ["Cu", 0.85], ["Zr", 0.8]], "Zr_at_the_top": {"height_A": 0.47, "neighbours_A": {"Cu": [2.53, 2.56, 2.64, 2.67, 2.68, 2.73, 2.75, 2.78, 2.81, 2.9, 2.91, 2.94, 3.21]}, "next_atom_beyond_those_A": 3.55, "Voronoi_volume_A3": 14.7, "Bader_charge_e": 1.57}, "top_over_its_two_ends_eV": {"r²SCAN": [0.06, 0.14]}, "top_over_the_lowest_form_eV": {"r²SCAN": 2.35}}, {"hop": 3, "between_forms": ["E", "D"], "atoms_that_move_A": [["Cu", 1.97], ["Zr", 1.77], ["Cu", 1.46], ["Cu", 1.35], ["Cu", 1.29]], "Zr_at_the_top": {"height_A": 0.7, "neighbours_A": {"Cu": [2.49, 2.5, 2.56, 2.71, 2.73, 2.75, 2.8, 2.87, 2.88, 2.95, 3.06, 3.09]}, "next_atom_beyond_those_A": 3.28, "Voronoi_volume_A3": 15.2, "Bader_charge_e": 1.58}, "top_over_its_two_ends_eV": {"r²SCAN": [0.23, 0.59]}, "top_over_the_lowest_form_eV": {"r²SCAN": 2.37}}, {"hop": 4, "between_forms": ["G", "one that isn't listed"], "atoms_that_move_A": [["Cu", 1.79], ["Cu", 1.69], ["Cu", 1.17]], "Cu_at_the_top": {"height_A": 0.56, "neighbours_A": {"Cu": [2.27, 2.32, 2.33, 2.34, 2.43, 2.47, 2.53, 2.62, 2.74]}, "next_atom_beyond_those_A": 3.04, "Voronoi_volume_A3": 11.7, "Bader_charge_e": -0.01}, "top_over_the_lowest_form_eV": {"r²SCAN": 2.38}}, {"hop": 5, "between_forms": ["one that isn't listed", "one that isn't listed"], "atoms_that_move_A": [["Cu", 2.1], ["Cu", 2.04], ["Cu", 1.95], ["Cu", 1.4], ["Cu", 1.14]], "Cu_at_the_top": {"height_A": 0.74, "neighbours_A": {"Cu": [2.36, 2.36, 2.38, 2.44, 2.45, 2.5, 2.53, 2.66, 2.85], "Zr": [2.79]}, "next_atom_beyond_those_A": 3.08, "Voronoi_volume_A3": 12.7, "Bader_charge_e": -0.1}, "top_over_the_lowest_form_eV": {"r²SCAN": 2.38}}], "lowest_route_along_[001]": {"hops_in_a_repeat": 3, "repeat_A": {"[001]": 3.58, "[1-40]": 0.0}, "highest_hop": 1, "migration_barrier_eV": {"r²SCAN": 1.33, "PBEsol": 1.35, "RPBE": 1.17}}, "lowest_route_along_[1-40]": {"hops_in_a_repeat": 16, "repeat_A": {"[001]": 1.79, "[1-40]": 7.37}, "highest_hop": 5, "migration_barrier_eV": {"r²SCAN": 2.38, "PBEsol": 2.44, "RPBE": 2.06}}}], "result": {"in the perfect crystal": {"carried_in_r²SCAN_by": "Zr in place of Cu, with one Cu vacancy", "activation_energy_eV": {"r²SCAN": 1.56, "PBEsol": 1.67, "RPBE": 1.38}}, "along [001]": {"carried_in_r²SCAN_by": "Zr as an interstitial, or on a site beside an interstitial Cu atom", "activation_energy_eV": {"r²SCAN": 1.69, "PBEsol": 1.72, "RPBE": 1.5}}, "along [1-40]": {"carried_in_r²SCAN_by": "Zr as an interstitial, or on a site beside an interstitial Cu atom", "activation_energy_eV": {"r²SCAN": 2.75, "PBEsol": 2.81, "RPBE": 2.39}}, "segregation_energy_eV_negative_if_bound": {"r²SCAN": -1.8, "PBEsol": -1.77, "RPBE": -1.45}, "easiest_top_over_the_lowest_state_in_the_perfect_crystal_eV": {"r²SCAN": -0.1, "PBEsol": -0.05, "RPBE": 0.05}, "easiest_direction_less_the_perfect_crystal_eV": {"r²SCAN": 0.14, "PBEsol": 0.05, "RPBE": 0.11}, "agreement": "In r²SCAN and RPBE the activation energy is higher along the boundary. In PBEsol the difference is within 0.05 eV of zero. They span 0.09 eV, or 64% of the largest.", "with_the_segregation_energy_counted": {"about": "That difference plus the segregation energy is the change in the activation energy of the flux of Zr, while it's dilute and in equilibrium with the perfect crystal. A strongly bound one soon fills its sites, and then gains less.", "easiest_direction_less_the_perfect_crystal_eV": {"r²SCAN": -1.66, "PBEsol": -1.72, "RPBE": -1.33}, "agreement": "The methods agree on the sign. In r²SCAN, PBEsol and RPBE that flux has a lower activation energy along the boundary. They span 0.39 eV, or 23% of the largest."}, "log10_rates": {"about": "The common logarithm of (kT/h) exp(−E/kT), per second, with that activation energy as E. The prefactor is assumed, and entropies and correlation are left out, so it may be off by a few powers of ten.", "at_100_C": {"easiest direction": {"r²SCAN": -9.9, "PBEsol": -10.3, "RPBE": -7.4, "spread": 2.9}, "perfect crystal": {"r²SCAN": -8.2, "PBEsol": -9.7, "RPBE": -5.7, "spread": 4.0}}, "at_400_C": {"easiest direction": {"r²SCAN": 0.5, "PBEsol": 0.3, "RPBE": 1.9, "spread": 1.6}, "perfect crystal": {"r²SCAN": 1.5, "PBEsol": 0.6, "RPBE": 2.8, "spread": 2.2}}}}, "structures": {"of": "Zr as an interstitial, or on a site beside an interstitial Cu atom, at the boundary, relaxed in r²SCAN", "cell_A": [[5.3635, -7.3714, 0.0], [5.3635, 7.3714, 0.0], [0.0, 0.0, 23.923]], "boundary_at_z_A": 11.96, "symbols": "Cu Cu Cu Cu Cu Cu Cu Cu Cu Cu Cu Cu Cu Cu Cu Cu Cu Cu Cu Cu Cu Cu Cu Cu Cu Cu Cu Cu Cu Cu Cu Cu Cu Cu Cu Cu Cu Cu Cu Cu Cu Cu Cu Cu Cu Cu Cu Cu Cu Cu Cu Cu Cu Cu Cu Cu Cu Cu Cu Cu Cu Cu Cu Cu Cu Cu Cu Cu Cu Cu Cu Cu Cu Cu Cu Cu Cu Cu Cu Cu Cu Cu Cu Cu Cu Cu Cu Cu Cu Cu Cu Cu Cu Cu Cu Cu Cu Cu Cu Cu Cu Cu Cu Cu Cu Cu Cu Cu Cu Cu Cu Cu Cu Cu Cu Cu Cu Cu Cu Cu Cu Cu Cu Cu Cu Cu Cu Cu Cu Cu Cu Cu Cu Cu Cu Cu Cu Cu Cu Cu Cu Cu Cu Cu Cu Cu Cu Cu Cu Cu Cu Cu Cu Cu Cu Cu Cu Cu Cu Cu Cu Cu Zr", "lowest_form_A": [[1.79, 3.15, 0.0], [0.0, 5.0, 0.0], [1.79, 6.81, 0.0], [0.0, 1.58, 1.15], [0.0, 7.17, 1.53], [1.79, 5.32, 1.85], [1.79, 5.32, 22.07], [0.0, 7.17, 22.39], [0.0, 1.58, 22.77], [5.36, 3.15, 0.0], [3.58, 5.0, 0.0], [5.36, 6.81, 0.0], [3.58, 1.58, 1.15], [3.58, 7.17, 1.53], [5.36, 5.32, 1.85], [5.36, 5.32, 22.07], [3.58, 7.17, 22.39], [3.58, 1.58, 22.77], [8.94, 3.15, 0.0], [7.15, 5.0, 0.0], [8.94, 6.81, 0.0], [7.15, 1.58, 1.15], [7.15, 7.17, 1.53], [8.94, 5.32, 1.85], [8.94, 5.32, 22.07], [7.15, 7.17, 22.39], [7.15, 1.58, 22.77], [0.0, 3.71, 2.18], [1.79, 2.01, 2.72], [0.0, 0.19, 3.19], [-0.01, 5.82, 3.6], [1.79, 4.13, 4.0], [-0.0, 2.41, 4.41], [1.79, 0.65, 4.88], [1.78, 6.27, 5.31], [-0.02, 4.54, 5.75], [1.79, 2.83, 6.12], [-0.0, 1.11, 6.57], [0.01, 6.71, 7.02], [1.78, 4.94, 7.43], [0.0, 3.25, 7.9], [1.8, 1.58, 8.24], [1.8, 7.18, 8.69], [0.1, 5.34, 9.2], [1.88, 3.63, 9.74], [0.02, 2.06, 10.06], [1.79, 0.33, 10.24], [2.01, 5.83, 10.78], [-1.7, 5.81, 10.7], [1.86, 2.21, 11.97], [0.03, 0.51, 11.94], [1.98, 5.82, 13.16], [1.77, 0.26, 13.65], [0.03, 2.02, 13.85], [1.87, 3.62, 14.19], [0.07, 5.32, 14.72], [1.8, 7.14, 15.23], [1.8, 1.54, 15.66], [0.01, 3.22, 16.02], [1.78, 4.92, 16.48], [0.0, 6.68, 16.9], [0.0, 1.08, 17.36], [1.79, 2.81, 17.79], [-0.02, 4.52, 18.17], [1.78, 6.26, 18.61], [1.79, 0.63, 19.05], [0.0, 2.39, 19.52], [1.79, 4.11, 19.92], [-0.0, 5.81, 20.32], [0.0, 0.18, 20.73], [1.79, 2.0, 21.2], [0.0, 3.71, 21.74], [3.58, 3.71, 2.18], [5.36, 2.01, 2.72], [3.58, 0.19, 3.2], [3.58, 5.82, 3.6], [5.37, 4.12, 4.01], [3.58, 2.41, 4.41], [5.36, 0.65, 4.86], [5.38, 6.28, 5.33], [3.59, 4.55, 5.75], [5.38, 2.82, 6.14], [3.6, 1.09, 6.56], [3.57, 6.75, 6.98], [5.39, 4.96, 7.47], [3.61, 3.22, 7.88], [5.39, 1.54, 8.32], [5.33, 7.18, 8.7], [3.54, 5.37, 9.01], [5.33, 3.65, 9.74], [3.63, 1.98, 10.08], [5.42, 0.15, 10.42], [5.0, 5.76, 10.78], [3.49, 4.07, 12.01], [5.29, 2.25, 11.97], [3.56, 0.46, 11.96], [5.1, 5.74, 13.16], [5.4, 0.12, 13.5], [3.6, 1.95, 13.86], [5.33, 3.6, 14.19], [3.56, 5.34, 14.88], [5.34, 7.14, 15.24], [5.37, 1.5, 15.62], [3.6, 3.2, 16.05], [5.39, 4.93, 16.45], [3.58, 6.71, 16.94], [3.59, 1.06, 17.36], [5.37, 2.8, 17.78], [3.59, 4.53, 18.18], [5.38, 6.26, 18.6], [5.36, 0.63, 19.06], [3.58, 2.39, 19.51], [5.37, 4.11, 19.92], [3.58, 5.81, 20.32], [3.58, 0.18, 20.73], [5.36, 2.01, 21.2], [3.58, 3.71, 21.74], [7.15, 3.71, 2.18], [8.94, 2.01, 2.71], [7.15, 0.19, 3.19], [7.16, 5.82, 3.6], [8.94, 4.12, 4.0], [7.16, 2.41, 4.4], [8.94, 0.67, 4.85], [8.94, 6.26, 5.34], [7.16, 4.55, 5.76], [8.93, 2.84, 6.16], [7.15, 1.11, 6.56], [7.16, 6.71, 7.06], [8.93, 4.97, 7.56], [7.14, 3.27, 7.93], [8.93, 1.58, 8.28], [8.98, 7.18, 8.69], [7.07, 5.38, 9.3], [8.92, 3.64, 9.75], [7.12, 2.04, 10.11], [8.94, 0.31, 10.35], [7.04, 6.05, 11.89], [7.19, 3.77, 12.16], [8.99, 2.22, 11.97], [7.18, 0.54, 11.97], [8.98, 5.77, 13.19], [8.96, 0.26, 13.57], [7.13, 1.96, 13.89], [8.93, 3.6, 14.19], [7.09, 5.33, 14.64], [8.96, 7.14, 15.22], [8.94, 1.53, 15.64], [7.14, 3.23, 16.02], [8.93, 4.94, 16.39], [7.16, 6.68, 16.86], [7.15, 1.08, 17.36], [8.94, 2.81, 17.77], [7.16, 4.53, 18.17], [8.94, 6.25, 18.59], [8.94, 0.65, 19.07], [7.16, 2.39, 19.52], [8.94, 4.11, 19.92], [7.15, 5.81, 20.32], [7.15, 0.18, 20.74], [8.94, 2.01, 21.21], [7.15, 3.71, 21.74], [5.46, -3.13, 11.95]], "top_of_the_easiest_route_A": [[1.79, 3.15, 0.0], [0.0, 5.0, 0.0], [1.79, 6.81, 0.0], [0.0, 1.58, 1.15], [0.0, 7.17, 1.53], [1.79, 5.32, 1.85], [1.79, 5.32, 22.07], [0.0, 7.17, 22.39], [0.0, 1.58, 22.77], [5.36, 3.15, 0.0], [3.58, 5.0, 0.0], [5.36, 6.81, 0.0], [3.58, 1.58, 1.15], [3.58, 7.17, 1.53], [5.36, 5.32, 1.85], [5.36, 5.32, 22.07], [3.58, 7.17, 22.39], [3.58, 1.58, 22.77], [8.94, 3.15, 0.0], [7.15, 5.0, 0.0], [8.94, 6.81, 0.0], [7.15, 1.58, 1.15], [7.15, 7.17, 1.53], [8.94, 5.32, 1.85], [8.94, 5.32, 22.07], [7.15, 7.17, 22.39], [7.15, 1.58, 22.77], [-0.0, 3.71, 2.17], [1.79, 2.0, 2.71], [0.0, 0.18, 3.18], [0.0, 5.82, 3.59], [1.79, 4.11, 3.99], [0.0, 2.39, 4.39], [1.78, 0.63, 4.86], [1.8, 6.26, 5.3], [0.0, 4.53, 5.73], [1.78, 2.81, 6.11], [-0.02, 1.05, 6.55], [0.02, 6.73, 6.94], [1.82, 4.94, 7.43], [-0.0, 3.19, 7.87], [1.74, 1.52, 8.22], [1.77, 7.17, 8.71], [0.01, 5.35, 8.94], [1.71, 3.65, 9.76], [0.02, 1.93, 10.09], [1.82, 0.22, 10.26], [1.37, 5.84, 10.77], [0.02, 4.01, 11.96], [1.81, 2.3, 11.96], [0.07, 0.36, 11.96], [1.37, 5.84, 13.16], [1.82, 0.24, 13.66], [0.02, 1.93, 13.83], [1.71, 3.64, 14.16], [0.01, 5.36, 14.98], [1.77, 7.17, 15.21], [1.75, 1.53, 15.7], [-0.01, 3.19, 16.05], [1.82, 4.94, 16.49], [0.02, 6.73, 16.98], [-0.02, 1.05, 17.37], [1.78, 2.81, 17.81], [0.0, 4.53, 18.19], [1.8, 6.26, 18.62], [1.78, 0.63, 19.06], [0.0, 2.39, 19.53], [1.79, 4.12, 19.93], [0.0, 5.82, 20.33], [0.0, 0.18, 20.74], [1.79, 2.0, 21.21], [0.0, 3.71, 21.75], [3.57, 3.71, 2.17], [5.36, 2.01, 2.71], [3.57, 0.19, 3.18], [3.58, 5.81, 3.58], [5.37, 4.11, 3.99], [3.58, 2.4, 4.4], [5.37, 0.66, 4.84], [5.37, 6.25, 5.32], [3.59, 4.53, 5.72], [5.38, 2.82, 6.13], [3.57, 1.09, 6.54], [3.57, 6.68, 7.04], [5.38, 4.97, 7.48], [3.55, 3.25, 7.84], [5.39, 1.52, 8.22], [5.36, 7.12, 8.72], [3.48, 5.3, 9.27], [5.4, 3.59, 9.49], [3.49, 1.97, 9.88], [5.34, 0.46, 10.39], [5.39, 5.64, 10.71], [3.36, 5.58, 11.96], [7.2, 3.65, 11.95], [3.53, 0.57, 11.96], [5.38, 5.64, 13.22], [5.35, 0.46, 13.53], [3.5, 1.97, 14.04], [5.41, 3.59, 14.43], [3.48, 5.31, 14.65], [5.35, 7.12, 15.2], [5.39, 1.52, 15.7], [3.55, 3.25, 16.08], [5.38, 4.97, 16.44], [3.57, 6.68, 16.88], [3.57, 1.09, 17.38], [5.38, 2.82, 17.79], [3.59, 4.53, 18.2], [5.37, 6.26, 18.6], [5.37, 0.66, 19.08], [3.58, 2.4, 19.52], [5.37, 4.11, 19.93], [3.58, 5.81, 20.34], [3.57, 0.19, 20.74], [5.36, 2.01, 21.21], [3.58, 3.71, 21.75], [7.15, 3.71, 2.17], [8.94, 2.0, 2.71], [7.15, 0.19, 3.18], [7.15, 5.81, 3.59], [8.94, 4.11, 4.0], [7.16, 2.4, 4.39], [8.94, 0.62, 4.85], [8.93, 6.27, 5.3], [7.15, 4.53, 5.73], [8.96, 2.79, 6.12], [7.18, 1.08, 6.55], [7.16, 6.68, 7.04], [8.93, 4.93, 7.43], [7.22, 3.23, 7.86], [8.96, 1.51, 8.31], [8.99, 7.13, 8.66], [7.29, 5.32, 9.26], [9.05, 3.63, 9.77], [7.22, 2.04, 10.04], [8.92, 0.15, 10.39], [9.36, 5.81, 10.76], [7.35, 5.95, 11.97], [9.08, 2.17, 11.96], [7.13, 0.61, 11.96], [9.37, 5.81, 13.15], [8.92, 0.15, 13.53], [7.22, 2.04, 13.87], [9.05, 3.64, 14.15], [7.29, 5.32, 14.65], [8.99, 7.13, 15.26], [8.96, 1.51, 15.61], [7.22, 3.23, 16.06], [8.93, 4.93, 16.49], [7.16, 6.69, 16.88], [7.18, 1.08, 17.37], [8.96, 2.79, 17.8], [7.15, 4.53, 18.19], [8.93, 6.27, 18.62], [8.94, 0.63, 19.07], [7.16, 2.4, 19.53], [8.94, 4.11, 19.93], [7.15, 5.81, 20.34], [7.15, 0.19, 20.74], [8.94, 2.01, 21.21], [7.16, 3.71, 21.75], [4.58, 3.14, 11.96]]}, "notes_on_the_results": {"doubts": ["For Zr in place of Cu, with one Cu vacancy, at the boundary: its highest hop along [1-40] moves 4 atoms at once, by 9.8 Å in all, in a cell only 9.1 Å wide, so its barrier may depend on that width.", "For Zr as an interstitial, or on a site beside an interstitial Cu atom, at the boundary: in this narrow cell it can travel through its periodic image, by a closed row of displaced atoms or by leaving a part of itself behind, which is no lone defect's route. Such forms, and the hops whose proposed paths do so, were set aside. ", "For Zr as an interstitial, or on a site beside an interstitial Cu atom, at the boundary: its highest hop along [001] moves 4 atoms at once, by 8.8 Å in all, in a cell only 9.1 Å wide, so its barrier may depend on that width.", "For Zr as an interstitial, or on a site beside an interstitial Cu atom, at the boundary: its highest hop along [1-40] moves 5 atoms at once, by 8.6 Å in all, in a cell only 9.1 Å wide, so its barrier may depend on that width."]}, "run_times": ["search for forms and paths on the learned potential PET-MAD, 31 runs (107 to 163 atoms): 2 to 4,413 s each on 8 vCPUs (AMD EPYC, Intel Xeon).", "search for forms and paths on the learned potential PET-MAD, 3 runs (161 to 163 atoms): 3,141 to 6,498 s each on 16 vCPUs (AMD EPYC).", "force constants on the learned potential PET-MAD, from which DFT's optimiser starts, 26 runs (161 to 163 atoms): 47 to 310 s each on 8 vCPUs (AMD EPYC, Intel Xeon).", "r²SCAN relaxations of forms, paths and saddles in the DFT code, 32 runs (161 to 163 atoms): 10 to 203 s each on one H100.", "r²SCAN single point, with a search for lower electronic states, in the DFT code, 24 runs (108 to 163 atoms): 33 to 74 s each on one H100.", "PBEsol stresses of the perfect crystal, for its lattice, in the DFT code (1 atoms): 4 s on 16 vCPUs (AMD EPYC).", "PBEsol single point, with a search for lower electronic states, in the DFT code, 10 runs (161 to 163 atoms): 28 to 35 s each on one H100.", "RPBE stresses of the perfect crystal, for its lattice, in the DFT code (1 atoms): 5 s on 16 vCPUs (AMD EPYC).", "RPBE single point, with a search for lower electronic states, in the DFT code, 10 runs (161 to 163 atoms): 29 to 37 s each on one H100.", "r²SCAN single point, with a search for lower electronic states, in the DFT code (162 atoms): 60 s on one H200.", "PBEsol single point, with a search for lower electronic states, in the DFT code (162 atoms): 26 s on one H200.", "RPBE single point, with a search for lower electronic states, in the DFT code (162 atoms): 27 s on one H200.", "r²SCAN relaxations of forms, paths and saddles in the DFT code, 5 runs (107 to 108 atoms): 172 to 325 s each on 8 vCPUs (AMD EPYC 9755, Intel Xeon 6975P-C).", "PBEsol single point, with a search for lower electronic states, in the DFT code, 4 runs (107 to 108 atoms): 311 to 636 s each on 8 vCPUs (AMD EPYC, AMD EPYC 9755).", "RPBE single point, with a search for lower electronic states, in the DFT code, 4 runs (107 to 108 atoms): 339 to 738 s each on 8 vCPUs (AMD EPYC, AMD EPYC 9755).", "r²SCAN single point, with a search for lower electronic states, in the DFT code, 5 runs (107 to 108 atoms): 371 to 861 s each on 16 vCPUs (AMD EPYC, AMD EPYC 9755, Intel Xeon 6975P-C)."]}